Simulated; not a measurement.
{"formula": "Ti4TaMn5", "space_group": "P4/mmm", "property": "electric field gradients and quadrupole couplings", "method": {"name": "r²SCAN", "program": "dft", "known_error": "In our tests on 74 crystals, none a known magnet or with a U, 83 quadrupole couplings lay typically 10% from the measured ones, but small ones can be far off, and in four salts with nearly degenerate d orbitals Fe's Mössbauer splittings were mostly 1.6 to 3 times too large."}, "notes": ["The gradients are for atoms at rest. Vzz is the tensor's principal value of largest size. A coupling is the size of eQVzz/h, for the isotope's tabulated quadrupole moment Q (Stone, IAEA, INDC(NDS)-0833, 2021). A site's number counts its element's sites in the structure's order.", "Spin–orbit coupling is left out, which can move the gradients at and beside Ta. In our tests it moved some heavy elements' by next to nothing, and Bi's in Bi₂Se₃ by over half.", "The gradients are those of the magnetic state, whose order, uneven filling of the orbitals or slight distortion can give a site a gradient or an asymmetry that the structure's symmetry forbids. Where it makes a site's atoms differ, the largest is given. An NQR line leaves out the hyperfine field of that order, which would split it.", "The remaining notes are on the crystal's structure and ground state.", "r²SCAN can give a metal moments that are too large, or that the real one lacks, and can choose the wrong order."], "caution": "Some of these results are doubtful; see the notes after them.", "values": {"sites": {"Ti1": {"Vzz_1e21_V_per_m2": 0.25, "asymmetry": 0.0, "isotope": "49Ti", "quadrupole_coupling_size_MHz": 1.48, "highest_NQR_line_MHz": 0.317}, "Ti2": {"Vzz_1e21_V_per_m2": 0.37, "asymmetry": 0.0, "isotope": "49Ti", "quadrupole_coupling_size_MHz": 2.23, "highest_NQR_line_MHz": 0.478}, "Ta": {"Vzz_1e21_V_per_m2": -0.84, "asymmetry": 0.0, "isotope": "181Ta", "quadrupole_coupling_size_MHz": 64.1, "highest_NQR_line_MHz": 13.7}, "Mn1": {"Vzz_1e21_V_per_m2": 1.05, "asymmetry": 0.0, "Vzz_axis": "along c", "isotope": "55Mn", "quadrupole_coupling_size_MHz": 8.4, "highest_NQR_line_MHz": 2.52}, "Mn2": {"Vzz_1e21_V_per_m2": 0.61, "asymmetry": 0.0, "Vzz_axis": "along c", "isotope": "55Mn", "quadrupole_coupling_size_MHz": 4.88, "highest_NQR_line_MHz": 1.46}, "Mn3": {"Vzz_1e21_V_per_m2": -1.31, "asymmetry": 0.0, "Vzz_axis": "along c", "isotope": "55Mn", "quadrupole_coupling_size_MHz": 10.5, "highest_NQR_line_MHz": 3.15}}}, "structure": {"cell": {"a": 3.026, "c": 15.196}, "sites": [["Ti", "2g", 0, 0, 0.1945], ["Ti", "2g", 0, 0, 0.4042], ["Ta", "1a", 0, 0, 0], ["Mn", "1d", 0.5, 0.5, 0.5], ["Mn", "2h", 0.5, 0.5, 0.1002], ["Mn", "2h", 0.5, 0.5, 0.2998]], "relaxed_in": "r²SCAN", "starting_structure": "a calculated one from the Alexandria database"}, "ground_state": {"method": "r²SCAN", "program": "dft", "energy_above_hull_meV_per_atom": 3, "magnetic_order": "ferrimagnetic", "kind_of_order_is_decided_in_this_method": false}, "notes_on_the_results": {"notes": ["By Löwdin's projections, Mn1's d orbitals hold 5.99 electrons, and dxy + dx²−y² − (dxz + dyz)/2 − dz² is +0.02, with z along the axis of Vzz; Mn2's d orbitals hold 6.03 electrons, and dxy + dx²−y² − (dxz + dyz)/2 − dz² is −0.01, with z along the axis of Vzz; Mn3's d orbitals hold 5.83 electrons, and dxy + dx²−y² − (dxz + dyz)/2 − dz² is −0.01, with z along the axis of Vzz. These counts move charge from anions to cations, so they compare only between sites with like neighbours, and to about 0.03 electron. A positive imbalance makes Vzz more positive, but uneven p orbitals, which aren't counted, often outweigh it.", "At Ti1, Ti2 and Ta, a coarser mesh of k-points may change the gradient by up to a quarter, or by 0.04 × 10²¹ V/m² where it is small.", "The remaining notes are on the crystal's structure and ground state.", "The magnetic order is undecided, since the lowest states are too close to rank with confidence."]}, "run_times": {"this_property": ["r²SCAN single point with electric field gradients, 2 runs (10 atoms, spin-polarised): 49 s (1,350 k-points) and 2.2 min (2,888 k-points) on 16 vCPUs (AMD EPYC).", "r²SCAN single point (10 atoms, 1,024 k-points, spin-polarised): 32 s on 16 vCPUs (AMD EPYC).", "Together these used 58 vCPU-minutes."]}}